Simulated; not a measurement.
{"formula": "La2MgGe3", "space_group": "Pnma", "property": "Bader charges", "method": {"name": "r²SCAN, with Bader's analysis of the density", "program": "our DFT code", "known_error": "In our tests on over 100 crystals, our DFT code's and VASP's mean charges of an element differed by 0.01 e in the median, and by about 0.3 e at most, in perchlorates, where our DFT code's match a calculation with all the electrons."}, "notes": ["Sites are numbered by element in the order of the structure's list, and are given only where an element's atoms differ by 0.05 e or more.", "A Bader charge is not an oxidation state: in a salt it's usually smaller, and in an alloy it also counts how the atoms share the space.", "Our own script averages the atoms' charges, and gives any maximum of the density on a bond between two like atoms of a non-metal or metalloid to those atoms.", "Electrons between the atoms, as in an electride, count as an atom's unless the density has a maximum there."], "caution": "The crystal's structure or ground state is in some doubt; see the notes after the results.", "structure": {"cell": {"a": 7.069, "b": 4.504, "c": 19.046}, "sites": [["La", "4c", 0.1629, 0.25, 0.0812], ["La", "4c", 0.1962, 0.25, 0.2999], ["Mg", "4c", 0.4488, 0.25, 0.9403], ["Ge", "4c", 0.129, 0.25, 0.6883], ["Ge", "4c", 0.2453, 0.25, 0.467], ["Ge", "4c", 0.4872, 0.25, 0.6901]], "relaxed_in": "r²SCAN", "starting_structure": "a calculated one from the Alexandria database"}, "values": {"mean_charges_e": {"La": 1.47, "Mg": 1.5, "Ge": -1.48}, "charges_of_unlike_sites_e": {"La1": 1.5, "La2": 1.43, "Ge1": -1.24, "Ge2": -2.27, "Ge3": -0.92}, "mean_basin_volumes_Å3": {"La": 24.1, "Mg": 7.2, "Ge": 32.0}}, "ground_state": {"method": "r²SCAN", "program": "our DFT code", "energy_above_hull_meV_per_atom": 0, "magnetic_order": "none"}, "notes_on_the_results": {"notes": ["The remaining notes are on the crystal's structure and ground state.", "The ground state's bands, in r²SCAN, touch or overlap only slightly, and that functional can close a real gap."]}, "run_times": {"this_property": ["Our DFT code, r²SCAN single point with Bader charges (24 atoms, 160 k-points): 79 s on 16 vCPUs (Intel Xeon)."]}}